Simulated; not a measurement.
{"subject": "Segregation of Al as an interstitial to the Σ5 (310)[001] symmetric tilt boundary of TiN (rock salt)", "series": ["Guests as interstitials at the Σ5 (310)[001] symmetric tilt boundary of TiN (rock salt), in which the guest changes", "Al as an interstitial at the grain boundaries of TiN (rock salt), in which the boundary changes"], "method": "Plane-wave PAW r²SCAN, at a cutoff of 510 eV, with no spin–orbit coupling, zero-point energy or entropy. The periodic cell has 152 sites and one guest for every 0.57 nm² of the boundary, 7.9 Å from its images. Its size is fixed, and its second boundary, whose atoms are held, is 13.4 Å away. The learned potential PET-MAD proposed forms at the boundary from 56 starts. r²SCAN relaxed 4 of those forms, mostly the likeliest to be lowest. The perfect crystal, in a cell of 128 sites, was searched likewise. Throughout, the perfect crystal included, the guest is an added atom. It may prefer another sort of site, which isn't compared here. A guest beside a vacancy wasn't tried, and a large one may lie lower there. Relaxations ran to 0.015 eV/Å, looser than the program's default, on 6 k-points with a Gaussian smearing of 0.25 eV. Each energy is a single point on 36 k-points, at a smearing of 0.15 eV, with a search for lower electronic states, extrapolated to no smearing. In those the program solves a few k-points and interpolates to the rest, which isn't its default, and the search's trials take a coarser mesh. The other cells' meshes are about as dense. The other methods are such single points on r²SCAN's lowest structures, scaled to their own volume of TiN: PBEsol (480 eV, lengths × 0.9931) and RPBE (480 eV, lengths × 1.01). Neighbours are an element's atoms up to 1.25 times as far as its nearest. A Bader charge is left out where the program warned that the basins are ill-defined. A segregation energy is a form's energy less that of the guest's lowest form in the perfect crystal, so a negative one means that the boundary binds it. The perfect crystal's lowest form was also relaxed in r²SCAN in a cell of 432 sites. That changes its lowest energy by -0.17 eV in r²SCAN, and the segregation energies count from there. PBEsol and RPBE take r²SCAN's change. Whether the guest would dissolve or precipitate isn't tested.", "known_errors": "In our tests on 6 cases in conducting compounds, twice the area moved the lowest segregation energy by 0.03 eV on average (3% of the mean size, and at most 0.05 eV), and the change in the work of separation by 0.02 eV on average (2% of the mean size, and at most 0.03 eV). Harder searches on other potentials found a form over 0.05 eV lower, in the bulk or at the boundary, in 1 of 20 random cases, and on the faces in 1 of 20. The wider cells were of NiAl, RuAl and TiN, the searches were in those, ZrN and TaN, and neither had a silicide or an antisite. An added guest in a conducting compound has many forms. ", "lab_check": "Too few measurements could be compared to pass or fail our segregation energies in conducting compounds. Against the only one, a loosely measured free energy in NiAl, r²SCAN bound the guest too strongly, by 438% of the measured size.", "clean_boundary": {"method": "r²SCAN", "crystal": "rock salt", "sigma": 5, "disorientation_deg": 36.87, "energy_J_m2": 1.994, "excess_volume_A": 0.64, "work_of_separation_J_m2": 2.0, "roomiest_hole_radius_A": 2.1, "roomiest_hole_radius_in_the_bulk_A": 1.83, "repeat_in_coincidence_cells": 1, "found_by": "A search of 609 trials on interatomic potentials, ranked by the learned PET-MAD, varied the grains' slide, the boundary's number of atoms and its repeat, at the crystal's composition. r²SCAN relaxed the lowest candidates, and this is the lowest of those that ended soundly, or the simplest that ties with it. Another form lies within 3% of its energy."}, "in_the_perfect_crystal": [{"form": "interstitial", "r²SCAN": {"nearest_site_of_the_clean_cell_A": 1.83, "guest_to_neighbours_A": {"N": [1.8, 1.8, 1.8, 1.8], "Ti": [2.27, 2.27, 2.27, 2.27]}, "guest_Voronoi_volume_A3": 6.8, "largest_move_of_the_host_A": 0.44, "guest_Bader_charge_e": 2.43}}], "at_the_boundary": [{"form": "interstitial, 0.7 Å from the plane", "such_places_per_nm2": 7.06, "r²SCAN": {"nearest_site_of_the_clean_cell_A": 1.58, "guest_to_neighbours_A": {"N": [1.76, 1.8, 1.88]}, "guest_Voronoi_volume_A3": 10.0, "largest_move_of_the_host_A": 0.52, "segregation_energy_eV": -6.62}}, {"form": "near a site of Ti, whose atom it has pushed into a hole, 1.8 Å from the plane", "such_places_per_nm2": 7.06, "r²SCAN": {"site_without_the_guest": {"neighbours": "6 N at a mean 2.16 Å", "Voronoi_volume_A3": 10.3}, "guest_off_that_site_A": 0.73, "guest_to_neighbours_A": {"N": [1.81, 1.85, 1.98, 1.98], "Ti": [2.43, 2.67, 2.78, 2.78, 2.85, 2.85]}, "guest_Voronoi_volume_A3": 8.9, "largest_move_of_the_host_but_for_the_pushed_atom_A": 0.3, "guest_Bader_charge_e": 2.45, "segregation_energy_eV": -5.61}}, {"form": "on a site of Ti, whose atom it has pushed into a hole, 2.6 Å from the plane", "such_places_per_nm2": 7.06, "r²SCAN": {"site_without_the_guest": {"neighbours": "6 N at a mean 2.11 Å", "Voronoi_volume_A3": 9.4}, "guest_to_neighbours_A": {"N": [1.94, 1.98, 2.07, 2.08, 2.08, 2.18], "Ti": [2.59, 2.89, 2.9, 2.9, 2.95, 2.95, 3.06, 3.06, 3.1, 3.18, 3.19, 3.19]}, "guest_Voronoi_volume_A3": 8.6, "largest_move_of_the_host_but_for_the_pushed_atom_A": 0.61, "guest_Bader_charge_e": 2.53, "segregation_energy_eV": -5.45}}, {"form": "on a site of Ti, whose atom it has pushed into a hole, 1.1 Å from the plane", "such_places_per_nm2": 7.06, "r²SCAN": {"site_without_the_guest": {"neighbours": "6 N at a mean 2.16 Å", "Voronoi_volume_A3": 10.3}, "guest_to_neighbours_A": {"N": [2.0, 2.06, 2.06, 2.11, 2.21, 2.32]}, "guest_Voronoi_volume_A3": 9.8, "largest_move_of_the_host_but_for_the_pushed_atom_A": 0.58, "guest_Bader_charge_e": 2.52, "segregation_energy_eV": -5.31}}], "lowest_form": {"segregation_energy_eV": {"r²SCAN": -6.62, "PBEsol": -6.7, "RPBE": -6.16}, "agreement": "The methods agree on the sign. In r²SCAN, PBEsol and RPBE the boundary binds the guest. They span 0.54 eV, or 8% of the largest."}, "cohesion": {"method": "The cell is parted at the weakest cut that was found for the clean boundary (others may be as weak) by 13 Å of vacuum, with a dipole correction, and relaxed. The change in the work of separation is the guest's energy on the faces less that in its lowest form at the boundary (Rice and Wang's measure), so a positive one strengthens it and a negative one embrittles it. This is ideal brittle parting, with no plasticity, and it matters only as far as the guest gathers there. r²SCAN relaxed 1 of the potential's forms on the faces.", "lab_check": "Too few measurements could be compared to pass or fail our changes to cohesion in conducting compounds. r²SCAN had the right sign for 0 of 2 guests that mechanical tests find to strengthen NiAl's boundaries, or for 2 of 2 with the guest left where the cut finds it. No other compound was checked.", "with_the_guest_in_its_lowest_form_on_or_just_under_either_face": {"form": "added, 0.5 Å beyond the outermost plane of a face that ends in N and Ti", "r²SCAN": {"guest_to_neighbours_A": {"N": [1.93, 2.06]}, "largest_move_of_the_host_A": 0.19, "guest_Bader_charge_e": 0.66, "change_in_work_function_eV": 0.99, "segregation_energy_eV": -8.47}, "change_in_work_of_separation_eV_per_guest": {"r²SCAN": -1.86, "PBEsol": -1.75, "RPBE": -1.54}, "at_this_coverage": {"r²SCAN": {"J_m2": -0.53, "percent_of_the_clean_work": -26.3}}, "agreement": "The methods agree on the sign. In r²SCAN, PBEsol and RPBE it lowers the work of separation of the boundary. They span 0.32 eV, or 17% of the largest."}, "with_the_guest_left_where_that_cut_finds_it": "the same form"}, "structure": {"about": "The lowest form at the boundary, relaxed in r²SCAN, in Å, from the guest outwards. The boundary is normal to z.", "cell": [[4.232, 6.692, 0.0], [-4.232, 6.692, 0.0], [0.0, 0.0, 26.702]], "atoms": "Al 0.00 0.00 0.00; N 0.00 -0.75 -1.59; N 0.00 -1.14 1.39; N 0.00 1.88 -0.01; Ti 0.00 1.06 2.23; Ti 0.00 1.41 -2.18; Ti -2.20 -0.76 -1.50; Ti 2.20 -0.76 -1.50; Ti -2.20 -1.04 1.35; Ti 2.20 -1.04 1.35; Ti 0.00 -2.77 -0.69; Ti -2.13 1.91 -0.04; Ti 2.13 1.91 -0.04; N -2.11 0.95 1.95; N 2.12 0.95 1.95; N -2.11 1.31 -2.01; N 2.12 1.31 -2.01; N -2.11 -2.64 -0.50; N 2.11 -2.64 -0.50; Ti 0.00 -1.38 -3.46; Ti 0.00 -1.87 3.26; N 0.00 2.90 2.79; N 0.00 0.18 4.04; N 0.00 0.66 -4.07; Ti 0.00 4.21 -0.44; N -2.11 -1.36 -3.42; N 2.12 -1.36 -3.42; N 0.00 3.36 -2.65; N 0.00 -3.37 -2.64; N -2.11 -1.82 3.29; N 2.11 -1.82 3.29; Ti -2.15 0.16 3.99; Ti 2.15 0.16 3.99; Ti -2.14 2.83 2.86; Ti 2.15 2.83 2.86; Ti -2.12 0.70 -4.03; Ti 2.12 0.70 -4.03; N 0.00 -4.73 0.00; N 0.00 -3.84 2.78; Ti -2.11 3.33 -2.64; Ti 2.11 3.33 -2.64; Ti 0.00 2.19 4.79; Ti 0.00 2.68 -4.75; N -2.12 2.17 4.72; N 2.12 2.17 4.72; N 0.00 5.55 1.29; N 0.00 -2.01 -5.42; Ti 0.00 -5.43 -2.01; N -2.12 2.69 -4.71; N 2.12 2.69 -4.71; Ti 0.00 4.82 3.30; N 0.00 -2.50 5.35; Ti 0.00 -5.68 1.86; Ti 0.00 -0.51 6.00; Ti 0.00 0.02 -6.04; Ti -2.11 -2.00 -5.39; Ti 2.12 -2.00 -5.39; N 0.00 5.96 -1.47; Ti 0.00 -4.01 -4.70; Ti -2.11 -2.47 5.34; Ti 2.11 -2.47 5.34; Ti 0.00 5.28 -3.44; N -2.12 -0.50 6.02; N 2.12 -0.50 6.02; N -2.12 0.01 -6.06; N 2.12 0.01 -6.06; Ti 0.00 -4.52 4.77; N 0.00 4.20 5.36; N 0.00 1.48 6.73; N 0.00 2.04 -6.71; N 0.00 4.69 -5.41; Ti -2.12 1.49 6.69; Ti 2.12 1.50 6.69; N 0.00 -6.03 -4.04; Ti -2.12 2.02 -6.74; Ti 2.12 2.02 -6.74; N 0.00 -6.51 3.99; Ti 0.00 -2.65 -7.37; Ti 0.00 -3.21 7.37; N 0.00 -1.19 8.00; N 0.00 -0.64 -8.06; Ti 0.00 3.49 7.35; N 0.00 -4.65 -6.69; N -2.12 -2.66 -7.41; N 2.12 -2.66 -7.41; N -2.11 -3.20 7.37; N 2.12 -3.20 7.37; Ti -2.12 -0.67 -8.08; Ti 2.12 -0.67 -8.08; Ti -2.11 -1.21 8.05; Ti 2.11 -1.21 8.05; Ti 0.00 4.06 -7.37; N 0.00 -5.21 6.72; Ti 0.00 6.17 6.04; Ti 0.00 0.81 8.69; Ti 0.00 1.41 -8.67; N -2.12 0.79 8.71; N 2.12 0.79 8.71; Ti 0.00 -6.67 -6.05; N -2.12 1.38 -8.70; N 2.12 1.38 -8.70; N 0.00 5.50 8.00; N 0.00 2.79 9.37; N 0.00 -3.31 -9.44; Ti -2.11 2.76 9.38; Ti 2.11 2.76 9.38; N 0.00 3.38 -9.44; N 0.00 6.05 -8.06; Ti 0.00 -1.87 9.98; N 0.00 -3.90 9.37; Ti 0.00 -5.29 -8.67; Ti -2.11 -3.30 -9.42; Ti 2.11 -3.30 -9.42; Ti 0.00 -1.27 -10.14; N -2.11 -1.88 10.00; N 2.12 -1.88 10.00; N -2.11 -1.29 -10.12; N 2.12 -1.29 -10.12; Ti 0.00 -5.87 8.68; N 0.00 0.73 -10.61; N 0.00 0.10 10.73; Ti -2.12 0.77 -10.56; Ti 2.12 0.77 -10.56; Ti -2.11 0.11 10.72; Ti 2.11 0.11 10.72; Ti 0.00 4.83 9.97; Ti 0.00 5.42 -10.13; Ti 0.00 2.12 11.45; N -2.11 2.11 11.44; N 2.12 2.11 11.44; Ti 0.00 2.52 -11.64; N -2.12 2.65 -11.51; N 2.12 2.65 -11.51; N 0.00 -5.96 -10.61; N 0.00 -2.57 11.91; N 0.00 -1.97 -12.05; Ti -2.11 -2.53 11.86; Ti 2.12 -2.53 11.86; Ti 0.00 -4.58 11.44; Ti -2.12 -2.02 -12.01; Ti 2.12 -2.02 -12.01; Ti 0.00 -4.17 -11.64; N 0.00 -6.59 10.73; N 0.00 4.12 11.91; N 0.00 4.72 -12.05; Ti 0.00 -0.83 12.95; N -2.12 -0.69 12.83; N 2.12 -0.69 12.83; N 0.00 1.38 -13.34; Ti -2.12 1.33 13.32; Ti 2.12 1.33 13.32; Ti 0.00 5.86 12.95; N 0.00 -5.31 -13.34"}, "run_times": ["relaxations with the learned potential PET-MAD, which propose the guest's sites, 4 runs (128 to 152 atoms): 132 to 222 s each on 16 vCPUs (AMD EPYC, Intel Xeon).", "r²SCAN relaxation, 14 runs (128 to 153 atoms): 115 to 719 s each on 8 vCPUs (AMD EPYC, AMD EPYC 9755, Intel Xeon 6975P-C).", "r²SCAN single point, with a search for lower electronic states, in the DFT code, 2 runs (128 to 152 atoms): 31 to 44 s each on one H200.", "r²SCAN single point, with a search for lower electronic states, in the DFT code, 7 runs (128 to 153 atoms): 316 to 1,230 s each on 16 vCPUs (AMD EPYC, Intel Xeon, Intel Xeon 6975P-C).", "PBEsol stresses of the perfect crystal, for its lattice, in the DFT code (2 atoms): 5 s on 16 vCPUs (AMD EPYC).", "PBEsol single point, with a search for lower electronic states, in the DFT code, 2 runs (129 to 152 atoms): 158 to 526 s each on 16 vCPUs (AMD EPYC).", "PBEsol single point, with a search for lower electronic states, in the DFT code, 2 runs (128 to 152 atoms): 23 to 26 s each on one H200.", "RPBE stresses of the perfect crystal, for its lattice, in the DFT code (2 atoms): 5 s on 16 vCPUs (AMD EPYC).", "RPBE single point, with a search for lower electronic states, in the DFT code, 2 runs (129 to 152 atoms): 153 to 501 s each on 16 vCPUs (AMD EPYC).", "RPBE single point, with a search for lower electronic states, in the DFT code, 2 runs (128 to 152 atoms): 20 to 25 s each on one H200.", "PBEsol single point, with a search for lower electronic states, in the DFT code, 2 runs (153 atoms): 23 to 30 s each on one H100.", "RPBE single point, with a search for lower electronic states, in the DFT code, 2 runs (153 atoms): 23 to 28 s each on one H100.", "r²SCAN single point, with a search for lower electronic states, in the DFT code, 4 runs (129 to 433 atoms): 51 to 138 s each on one H100.", "r²SCAN relaxation (433 atoms): 25 s on one H100."]}